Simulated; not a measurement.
{"formula": "La2Hf2O7", "space_group": "Fd-3m", "property": "point defect", "of": {"defect": "interstitial H"}, "method": {"name": "r²SCAN supercell at one k-point, searched from several starting structures in PBEsol, corrected for its size, and set against HSE06's band edges", "program": "VASP 6.6.1, with our DFT code for the band edges and the permittivity, and pydefect 0.10.1 for the correction", "known_error": "Hydrogen's levels were 0.07 eV from measured ones on average in eight semiconductors, though in wide gaps it came out deep where a shallow state is also seen; formation energies were 0.5 eV off for Schottky and Frenkel pairs, nearly all in halides, and a like calculation of neutral oxygen vacancies was 0.8 eV off."}, "notes": ["Charges from +1 to −1 were calculated, in a supercell of 88 atoms whose images lie 10.8 Å apart. There, at one mean-value k-point, away from Γ, VASP relaxed twelve defect structures with PBEsol, and then, with r²SCAN, the best at each charge that the defect held. A relaxation stops, often at its first step in the second functional, once it is predicted to gain under 4 meV more in the first or 8 meV in the second, and that gain is counted. One that runs out of steps may have up to 50 meV left. The size correction (after Kumagai and Oba) uses a static permittivity of 27.", "Only its likeliest places were calculated, so a lower one may have been missed. Only the nearest neighbours are listed, so longer bonds may be left out. HSE06 often makes so wide a gap too narrow, by a few tenths of an eV or, in the widest, by over 2 eV, so levels may lie further from one edge or both than is given, and one just inside the true gap may be missed. The edges' error also passes into the formation energies of charged states, and of those with a shallow or localised carrier.", "The remaining notes are on the crystal's structure and ground state.", "The gap in r²SCAN is typically 20 to 30% too narrow, by our tests."], "caution": "Some of these results are doubtful; see the notes after them.", "structure": {"origin_choice": 2, "cell": {"a": 10.773}, "sites": [["La", "16c", 0, 0, 0], ["Hf", "16d", 0.5, 0.5, 0.5], ["O", "8a", 0.125, 0.125, 0.125], ["O", "48f", 0.42, 0.125, 0.125]], "relaxed_in": "r²SCAN", "starting_structure": "a calculated one from the Materials Project"}, "values": {"host_band_gap_eV": 5.98, "stable_charges": [1, -1], "transition_levels": [{"charges": "+1/-1", "above_valence_band_eV": 3.5, "below_conduction_band_eV": 2.49}], "formation_energy_with_fermi_level_at_valence_band_top_eV": {"+1": -1.89, "-1": 5.1}, "formation_energy_with_fermi_level_in_mid_gap_eV": 1.1, "growth_for_these_energies": {"favours_the_defect": "most", "chemical_potentials_from_elements_at_0_K_eV": {"H": -0.71}, "in_equilibrium_with": ["H₂ gas at 1000 K and 1 bar"]}}, "ground_state": {"method": "r²SCAN", "program": "our DFT code", "energy_above_hull_meV_per_atom": 0, "magnetic_order": "none"}, "notes_on_the_results": {"notes": ["Aligned by the mean electrostatic potential, HSE06's valence-band top lies 0.73 eV below r²SCAN's, and its conduction-band bottom 0.39 eV above r²SCAN's, whose gap is 4.86 eV with the supercell's settings. These values leave out spin–orbit coupling, which narrows the ground state's gap by 0.06 eV. Unless it is said below, a deep level stays put while those edges move, so its depth changes by that edge's shift.", "The level (+1/−1) takes more than one electron at once (negative U), and there the charge 0 lies 1.58 eV higher.", "At a charge of +1, it has 1 O at 0.98 Å. At a charge of −1, it has 4 Hf at 2.21 Å and 6 O at 2.37 Å.", "Much of the conduction-band bottom lies on La, whose 4f levels r²SCAN misplaces, so the defect's levels are less sure than usual.", "With the Fermi level at the valence-band top, the formation energy is 3.19 eV at a charge of 0. By these runs that charge is never stable.", "H₂ is taken as no richer than at 1000 K and 1 bar, and all else is at 0 K. Steam and hydrogen's other gaseous compounds are counted only as solids at 0 K, so in a crystal that hydrogen reduces easily the true formation energy is higher. With the Fermi level less than 1.89 eV above the valence-band top, or less than 0.88 eV below the conduction-band bottom, its energy is below zero, so it would form until it had pushed the Fermi level back.", "The remaining notes are on the crystal's structure and ground state.", "Learned potentials relaxed some other structures of this formula and put them higher, and DFT didn't calculate them, so one may still be lower."]}, "run_times": {"this_property": ["Our DFT code, HSE06 single point with band energies (22 atoms, 16 k-points, bands at 1 k-point): 55 s on 16 vCPUs (AMD EPYC).", "Our DFT code, r²SCAN single point with band energies (22 atoms, 4×4×4 k-mesh, bands at 4 k-points): 9 s on 4 vCPUs (AMD EPYC).", "Our DFT code, r²SCAN DFPT Γ-point phonons, permittivity and Born charges with their ground state (22 atoms, 3×3×3 k-mesh, further k-points of its own for the field's response): 45 s on 16 vCPUs (AMD EPYC).", "pydefect, finite-size charge corrections, 12 runs: 2 to 4 s each on 4 vCPUs, summing to 28 s.", "Its runs, timed or not, include those on the perfect crystal, and any on an element, but not those behind its hull of competing phases."]}}